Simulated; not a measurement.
{"material": "amorphous Ge₁₉Te₅₄Se₂₇", "family": "selector and phase-change alloys", "design": {"base": "Te", "second": "Ge", "second_percent": 19, "third": "Se", "third_percent": 27, "fourth": null, "fourth_percent": 0}, "nominal_atomic_percent": {"Ge": 19.0, "Se": 27.0, "Te": 54.0}, "method": "A learned potential (a NEP) cooled 6 melts of about 100 atoms (starting temperature 1200 K) at 0.7 K/ps, under 0.3 GPa, and another, PET-MAD, annealed them. r²SCAN+rVV10 then relaxed each glass's atoms and volume at 0 K. The melts were cooled under a load, which was chosen to bring six trial glasses near their measured densities. So fast a quench leaves more disorder than a real glass has, and the composition may really crystallise or unmix. The cells were relaxed in r²SCAN+rVV10 at one k-point, without spin, first by VASP and then more tightly by our DFT code, which moved a cell's atoms by up to 1.23 Å. The density, the neighbours, the spectrum and HSE06's levels are our DFT code's, of the cells as it left them. The moduli, the formation energy and any dielectric constant are VASP's, of the cells as VASP had left them. A cell counts as relaxed if no force is over 0.15 eV/Å. A learned potential proposes how the ions follow a strain or a field, and directions in which it slides are pinned. That can leave one cell's modulus a fifth too high. The moduli are Voigt's averages, an upper bound. Neighbours are counted within 0.4 Å of the sum of their covalent radii but not across four-membered rings, and their means are over the atoms. The mean bond length averages each kind of bond's median. The formation energy is from the elements' crystals and molecules, whose runs had their own cutoff and k-meshes, with no correction. The electrons' responses are plain r²SCAN's. The spectrum is our DFT code's, of independent electrons on a 2×2×2 mesh, with the empty bands raised by HSE06's shift. Tauc's line is fitted where α is 100,000 to 400,000 per cm. The index is at 1550 nm, from that spectrum alone. The index leaves out the defects' absorption, below the Tauc gap or under 0.25 eV in r²SCAN. From that cut up to the foot of the range of Tauc's fit, or to 0.2 eV above the cut if that is higher, ε₂ is capped by a curve of Tauc's form, (1 − cut/E)², which is scaled to meet the spectrum there, so that ε₂ falls to zero with no step. That shape is a choice. The index's standard error holds the cut and the cap still. A nearly gapless cell's index can be a fifth from the others'. In plain r²SCAN the mean gap of the cells is 0.65 eV at Γ, but 0.53 eV on the spectrum's mesh, so a gap at Γ can overstate a cell's band gap.", "check_against_measurements": {"summary": "Against measurements on chalcogenide films and glasses, this method's mean error, and its root-mean-square error in a change, were: density 3% low and 4% (32 cases, and 1 with no value); Young's modulus 14% low and 20% (32 cases); index 7% high and 11% (18 cases); dielectric constant κ 4% high and 24% (8 cases, and 2 with no value); Tauc gap 22% low and 29% (27 cases). Over amorphous materials of all sorts, they were 1% high and 2% for 50 bond lengths, and 1% high and 13% for 53 coordination numbers. Between like materials the Tauc gap did no better than predicting no change. There were too few cases to judge dielectric constant κ. No formation energy or thermal conductivity was compared. The check didn't have the cap on the spectrum, or our DFT code's relaxation, spectra and levels, so the errors with those are untested.", "properties": {"density": {"bar": "met", "least_change_taken_as_resolved": "10%"}, "Young's modulus": {"bar": "missed, with an error in a change of 20%, against a bar of 13% and 44% for predicting no change", "least_change_taken_as_resolved": "22%"}, "refractive index": {"bar": "missed, with an error in a change of 11%, against a bar of 3.5% and 22% for predicting no change", "least_change_taken_as_resolved": "13%"}, "mean bond length": {"bar": "missed, with an error in a change of 2.7% among films, against a bar of 2% and 22% for predicting no change", "least_change_taken_as_resolved": "4%"}, "mean coordination number": {"bar": "missed, with an error in a change of 13% (15% among films), against a bar of 10% and 69% for predicting no change", "least_change_taken_as_resolved": "17%"}}, "failed": {"Tauc gap, between like materials": "an error in a change of 29%, against a bar of 9% and 24% for predicting no change"}}, "density_g_per_cm3": {"mean": 5.071, "standard_error": 0.041, "cells": 6}, "youngs_modulus_gpa": null, "refractive_index": {"mean": 3.485, "standard_error": 0.033, "cells": 6}, "static_dielectric_constant": {"mean": 18.921, "standard_error": 1.347, "cells": 2}, "tauc_gap_ev": {"mean": 0.945, "standard_error": 0.028, "cells": 6}, "mean_coordination": {"mean": 2.43, "standard_error": 0.007, "cells": 6}, "mean_bond_length_angstrom": {"mean": 2.586, "standard_error": 0.002, "cells": 6}, "formation_energy_ev_per_atom": {"mean": -0.014, "standard_error": 0.003, "cells": 6}, "reuss_lower_bound_on_youngs_modulus_gpa": null, "neighbours": {"Ge": {"Ge": {"number": 0.053, "median_distance_angstrom": 2.517}, "Se": {"number": 2.412, "median_distance_angstrom": 2.388}, "Te": {"number": 1.456, "median_distance_angstrom": 2.616}}, "Se": {"Ge": {"number": 1.698, "median_distance_angstrom": 2.388}, "Te": {"number": 0.327, "median_distance_angstrom": 2.588}}, "Te": {"Ge": {"number": 0.512, "median_distance_angstrom": 2.616}, "Se": {"number": 0.164, "median_distance_angstrom": 2.588}, "Te": {"number": 1.432, "median_distance_angstrom": 2.799}}}, "spectrum": {"note": "Near and below the gap it includes the defect states that so fast a quench leaves. There one cell's transition can dominate, and so coarse a mesh can exaggerate it. Points that those lowest transitions dominate are left out.", "photon_energy_ev": [0.9, 1.4, 1.9, 2.4, 2.9, 3.4, 3.9], "epsilon_2": [1.844, 3.879, 9.164, 12.0, 12.494, 10.765, 8.727]}, "each_cells_hse06_gap_between_levels_at_gamma_ev": [1.236, 0.722, 1.141, 1.245, 0.59, 0.627], "hse06_shift_of_the_spectrum_ev": 0.374, "each_cells_refractive_index": [3.426, 3.621, 3.483, 3.528, 3.395, 3.454], "notes_on_the_results": {"why_null": "Values of youngs_modulus_gpa and reuss_lower_bound_on_youngs_modulus_gpa that aren't known to be sound are left out.", "remarks": ["Cell 2 gave no response to a field. As VASP had left it, its gap in r²SCAN is under 0.25 eV, which is too narrow for a finite field.", "Cell 4 gave no response to a field. The electrons didn't reach self-consistency.", "HSE06's highest filled and lowest empty levels at Γ may be a defect's.", "HSE06's shift is how much further apart it puts the six levels on each side of the gap, on average, than r²SCAN does.", "Tauc's line is fitted to the cells' mean r²SCAN spectrum of independent electrons, raised by HSE06's shift, where α is 100,000 to 400,000 cm⁻¹.", "The cells that have a spectrum have a mean density of 5.071 g/cm³.", "The index depends on the place and the shape of its cut. With a linear ramp from 0.2 eV below the cut to 0.2 eV above it, in place of the cap, it would be 3.577."]}, "run_times": ["melt and quench on a learned NEP in LAMMPS, and an anneal on PET-MAD-S 1.6, 6 runs (100 atoms): 965 to 1,364 s each on 4 vCPUs (AMD EPYC).", "r²SCAN+rVV10 relaxation in our DFT code, 6 runs (100 atoms): 118 to 392 s each on 8 vCPUs (AMD EPYC, Intel Xeon).", "r²SCAN optical spectrum and HSE06 levels in our DFT code, 6 runs (100 atoms): 124 to 320 s each on 16 vCPUs (AMD EPYC, Intel Xeon)."]}